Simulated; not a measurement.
{"formula": "CaB2O(OH)6·2H2O", "space_group": "P-1", "property": "refractive index and optical absorption", "method": {"name": "r²SCAN+rVV10 by independent particles, moved to HSE06's gap, without excitons, local fields, phonons or spin–orbit coupling", "program": "dft", "known_error": "In our tests on 54 crystals with direct gaps over 1.2 eV, it missed the refractive index measured below the gap by 3% on average, while Abbe numbers were about a quarter too high, and absorption near the edge was often only half the measured."}, "notes": ["Local fields would lower the index and the absorption most for light polarised perpendicular to its layers. In our tests on four layered semiconductors, that index less the one within the layers was 0.2 to 0.6 too high, so a large birefringence may be half the real one, and a small one many times too small or of the wrong sign.", "The onsets share the error of HSE06's gap. In our tests on 19 crystals other than halides to which it gave over 6 eV, HSE06 missed the measured gap, mostly an edge of absorption, by 0.65 eV on average, and was usually too narrow.", "The remaining notes are on the crystal's structure and ground state.", "The gap in r²SCAN+rVV10 is typically 20 to 30% too narrow, by our tests."], "structure": {"cell": {"a": 6.451, "b": 7.709, "c": 8, "alpha": 68.81, "beta": 68.27, "gamma": 74.08}, "sites": [["Ca", "2i", 0.0952, 0.501, 0.2366], ["H", "2i", 0.0873, 0.1766, 0.6062], ["H", "2i", 0.1525, 0.7513, 0.4205], ["H", "2i", 0.2106, 0.1952, 0.0451], ["H", "2i", 0.1781, 0.8999, 0.0422], ["H", "2i", 0.2625, 0.9954, 0.2731], ["H", "2i", 0.3063, 0.934, 0.4763], ["H", "2i", 0.3805, 0.982, 0.6937], ["H", "2i", 0.4078, 0.2663, 0.7043], ["H", "2i", 0.3975, 0.4197, 0.4464], ["H", "2i", 0.5083, 0.3243, 0.9939], ["B", "2i", 0.1244, 0.8219, 0.8435], ["B", "2i", 0.3499, 0.4991, 0.7926], ["O", "2i", 0.0138, 0.7068, 0.4422], ["O", "2i", 0.1186, 0.0944, 0.1175], ["O", "2i", 0.1522, 0.6461, 0.8058], ["O", "2i", 0.2061, 0.784, 0.006], ["O", "2i", 0.2412, 0.9692, 0.6814], ["O", "2i", 0.3016, 0.3845, 0.6995], ["O", "2i", 0.3557, 0.3832, 0.9857], ["O", "2i", 0.3619, 0.9123, 0.3503], ["O", "2i", 0.4319, 0.4363, 0.3124]], "relaxed_in": "r²SCAN+rVV10", "starting_structure": "a measured one from the Crystallography Open Database"}, "values": {"refractive_index_at_long_wavelengths": 1.54, "electronic_permittivity": 2.37, "refractive_index_at_589_nm": 1.55, "refractive_index_at_589_nm_by_polarisation": {"at 40° from c": 1.54, "at 13° from b": 1.55, "at 16° from a": 1.56}, "birefringence_at_long_wavelengths": 0.024, "birefringence_at_589_nm": 0.024, "abbe_number": 90, "onset_of_direct_absorption_at_1_per_μm_eV": 7.75, "onset_above_band_gap_eV": 0.48, "onset_of_direct_absorption_at_10_per_μm_eV": 8.68, "direct_absorption_at_589_nm_per_μm": 0, "efficiency_of_an_ideal_solar_cell_0.5_μm_thick_by_direct_absorption_percent": 0.0}, "measured": ["Measured: refractive index 1.536 (pentahydroborite, at 589 nm, middle principal value).", "Measured: refractive index 1.544 (pentahydroborite, at 589 nm, greatest principal value)."], "ground_state": {"method": "r²SCAN+rVV10", "program": "dft", "energy_above_hull_meV_per_atom": 0, "magnetic_order": "none"}, "notes_on_the_results": {"notes": ["Every transition is moved up by 1.39 eV, which makes the least direct gap 7.33 eV, as in HSE06. The band gap in HSE06 is 7.27 eV, and without phonons nothing is absorbed between the two.", "The transition across r²SCAN+rVV10's least direct gap, at Γ, is weak: its Kane energy 2|p|²/m is 0.07 eV, as a mean over polarisations. The first transition at that point whose mean Kane energy is 1 eV or more lies 0.78 eV higher.", "Direct absorption that is under 1 per μm, but can still matter in a thick piece, begins at the least direct gap of 7.33 eV.", "Some polarisation reaches 1 per μm at 7.62 eV, and at 7.90 eV all of them do, a spread of 0.28 eV. The first polarisation lies at 21° from b and the last at 50° from a, 77° apart.", "Up to 14 eV, the mean ε₂, smoothed, has a peak of 1.9 at 12.5 eV."]}, "run_times": {"this_property": ["HSE06 single point with band energies (44 atoms, 3×3×3 k-mesh, bands at 7 k-points): 42 s on 16 vCPUs (AMD EPYC).", "r²SCAN+rVV10 single point with independent-particle optics, 2 runs (44 atoms, 60 k-points): 23 s (1 k-point for the optics, 80 empty bands) and 4.5 min (108 empty bands) on 16 vCPUs (AMD EPYC).", "Together these used 90 vCPU-minutes."]}}